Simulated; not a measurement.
{"formula": "Ca2AsP", "space_group": "R3m", "property": "spin–orbit splittings at the band edges", "method": {"name": "r²SCAN with spin–orbit coupling", "program": "dft", "known_error": "In our tests on 11 semiconductors with no atom heavier than tellurium, r²SCAN's split-off energies were typically 5% under the measured ones (in Carrier and Wei, arXiv:cond-mat/0403409), while its gaps are usually too narrow, and its spin splittings have had only one test against measurement (Sakano et al., arXiv:1205.3005)."}, "notes": ["The bands, and so the gap, were made self-consistent with spin–orbit coupling, with no atom moved.", "Coordinates of k are in the reciprocal axes of the conventional cell."], "caution": "The crystal's structure or ground state is in some doubt; see the notes after the results.", "values": {"r²SCAN_gap_without_the_coupling_eV": 0.21, "r²SCAN_gap_with_the_coupling_eV": 0.15, "valence_top_at": "zone-boundary point k = (0, 0, 1.5)", "conduction_bottom_at": "Γ", "valence_spin_splitting_meV": 0, "valence_spin_splitting_coefficient_α_eV_Å": "under 0.05", "conduction_spin_splitting_meV": 0, "conduction_spin_splitting_coefficient_α_eV_Å": "under 0.05"}, "structure": {"cell": {"a": 4.507, "c": 34.437}, "sites": [["Ca", "3a", 0, 0, 0], ["Ca", "3a", 0, 0, 0.0929], ["Ca", "3a", 0, 0, 0.2561], ["Ca", "3a", 0, 0, 0.51], ["As", "3a", 0, 0, 0.7074], ["As", "3a", 0, 0, 0.8055], ["P", "3a", 0, 0, 0.6349], ["P", "3a", 0, 0, 0.8772]], "relaxed_in": "r²SCAN+rVV10", "starting_structure": "a calculated one from the Alexandria database"}, "ground_state": {"method": "r²SCAN+rVV10", "program": "dft", "energy_above_hull_meV_per_atom": 87, "magnetic_order": "none"}, "notes_on_the_results": {"notes": ["Without the coupling, neither edge is a threefold level that lies clear of the other bands, so no split-off energy is given.", "Spins at the valence edge: the band's two branches lie within 1 meV of each other. Near the zone-boundary point k = (0, 0, 1.5) they have no splitting that is linear in k, or one with a coefficient under 0.05 eV Å.", "Spins at the conduction edge: the band's two branches lie within 1 meV of each other. Near Γ they have no splitting that is linear in k, or one with a coefficient under 0.05 eV Å. The fit gives about 0.035, which is too small to be resolved here.", "The remaining notes are on the crystal's structure and ground state.", "Another structure of this formula, one from Alexandria in space group P-6m2, lies 69 meV per atom below the crystal.", "In r²SCAN+rVV10, a gap as narrow as this crystal's is often half the real one, or less."]}, "run_times": {"this_property": ["r²SCAN single point, 2 runs (8 atoms): 5 s (50 k-points) and 15 s (242 k-points) on 4 vCPUs (Intel Xeon).", "r²SCAN single point with band energies, 2 runs (8 atoms, 121 k-points): 10 s (bands at 13 k-points) and 31 s (bands at 88 k-points) on 4 vCPUs (Intel Xeon).", "r²SCAN+SOC single point with band energies (8 atoms, 100 k-points, with a search for the band edges over many further k-points): 36 s on 16 vCPUs (Intel Xeon).", "Together these used 14 vCPU-minutes."]}}